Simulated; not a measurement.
{"formula": "La6Ru2Au", "space_group": "C2/m", "property": "electric field gradients and quadrupole couplings", "method": {"name": "r²SCAN", "program": "dft", "known_error": "These runs use's own PAW data, which differ from the ground state's."}, "notes": ["The gradients are for atoms at rest. Vzz is the tensor's principal value of largest size. A coupling is the size of eQVzz/h, for the isotope's tabulated quadrupole moment Q (Stone, IAEA, INDC(NDS)-0833, 2021). A site's number counts its element's sites in the structure's order.", "Spin–orbit coupling is left out, which can move the gradients at and beside Au. In our tests it moved some heavy elements' by next to nothing, and Bi's in Bi₂Se₃ by over half.", "At La1, La2, La3 and Ru, a coarser mesh of k-points may change the gradient by up to a quarter, or by 0.04 × 10²¹ V/m² where it is small."], "structure": {"cell": {"a": 10.586, "b": 5.273, "c": 9.238, "beta": 100.49}, "sites": [["La", "4i", 0.062, 0, 0.3369], ["La", "4i", 0.3145, 0, 0.8908], ["La", "4i", 0.3787, 0, 0.3419], ["Ru", "4i", 0.2754, 0, 0.6268], ["Au", "2a", 0, 0, 0]], "relaxed_in": "r²SCAN", "starting_structure": "a calculated one from the Alexandria database"}, "values": {"sites": {"La1": {"Vzz_1e21_V_per_m2": -8.77, "asymmetry": 0.29, "isotope": "139La", "quadrupole_coupling_size_MHz": 43.7, "highest_NQR_line_MHz": 9.29}, "La2": {"Vzz_1e21_V_per_m2": 19.1, "asymmetry": 0.12, "isotope": "139La", "quadrupole_coupling_size_MHz": 95.2, "highest_NQR_line_MHz": 20.4}, "La3": {"Vzz_1e21_V_per_m2": -4.51, "asymmetry": 0.7, "isotope": "139La", "quadrupole_coupling_size_MHz": 22.5, "highest_NQR_line_MHz": 4.57}, "Ru": {"Vzz_1e21_V_per_m2": 16.0, "asymmetry": 0.37, "isotope": "101Ru", "quadrupole_coupling_size_MHz": 178, "highest_NQR_line_MHz": 52.1}, "Au": {"Vzz_1e21_V_per_m2": 21.4, "asymmetry": 0.43, "Vzz_axis": "towards a neighbouring La", "isotope": "197Au", "quadrupole_coupling_size_MHz": 284, "highest_NQR_line_MHz": 146}}}, "ground_state": {"method": "r²SCAN", "program": "dft", "energy_above_hull_meV_per_atom": 57, "magnetic_order": "none"}, "notes_on_the_results": {"notes": ["By Löwdin's projections in the DFT code, Au's d orbitals hold 9.60 electrons, and dxy + dx²−y² − (dxz + dyz)/2 − dz² is +0.04, with z along the axis of Vzz. These counts move charge from anions to cations, so they compare only between sites with like neighbours, and to about 0.03 electron. A positive imbalance makes Vzz more positive, but uneven p orbitals, which aren't counted, often outweigh it.", "The gradient at Au is less sure than the known error says. Those of linear gold(I) were 11 to 38% too small, and those of square-planar gold(III) up to 1.9 mm/s off, most of all where the measured one is near zero."]}, "run_times": {"this_property": ["r²SCAN single point with electric field gradients (9 atoms, 1,600 k-points): 82 s on 16 vCPUs (Intel Xeon).", "r²SCAN single point with electric field gradients on a coarser k-mesh as a check (9 atoms, 720 k-points): 3.2 min on 4 vCPUs (Intel Xeon).", "r²SCAN single point (9 atoms, 384 k-points): 33 s on 16 vCPUs (Intel Xeon).", "Together these used 44 vCPU-minutes."]}}